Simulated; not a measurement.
{"formula": "Ag2Te2S5", "space_group": "Ima2", "property": "relaxed structure and formation energy", "method": {"name": "r²SCAN+rVV10", "program": "dft"}, "notes": ["A learned potential took the relaxation's first steps, and DFT finished it. No distortion of lower symmetry was looked for, except any that an order of spins or orbitals brings, so the crystal may be unstable against one.", "The values with spin–orbit coupling rest on a further run, with no atom moved. All the others leave it out.", "The hull is built from a list of measured and predicted phases of these elements, in the same method. Most of those were relaxed by a learned potential and then loosely by DFT, which in a few left the potential's cell as it was.", "In our tests the cohesive energies of 22 transition metals missed by 0.4 eV per atom on average, and a compound carries its elements' errors in proportion.", "A label such as Te1 counts that element's sites, in the structure's order.", "The formation energy is relative to fcc Ag, trigonal Te and orthorhombic S₈.", "Our list of phases has no other structure of this formula, so none was compared.", "r²SCAN+rVV10 puts Cu's and Ag's filled d levels too high, so such a compound's gap is typically 0.6 to 1.1 eV too narrow, and can close."], "caution": "Some of these results are doubtful; see the notes after them.", "values": {"formation_energy_eV_per_atom": -0.002, "energy_above_hull_meV_per_atom": 60, "cohesive_energy_eV_per_atom": 2.97, "band_gap_eV": 0.54, "gap_is_direct": false, "least_direct_gap_eV": 0.69, "density_g_per_cm3": 4.73, "volume_Å3_per_atom": 24.64, "magnetic_order": "none", "formation_energy_with_spin_orbit_eV_per_atom": 0.005, "band_gap_with_spin_orbit_eV": 0.51, "least_direct_gap_with_spin_orbit_eV": 0.66, "dimensions_of_bonding": 3, "is_polar": true, "nearest_neighbours_Å": {"Te–S": 2.33, "Ag–S": 2.46}, "neighbours": {"Ag": "4 S (3 at 2.46 to 2.55 and 1 at 2.92 Å) [AgS₄, with angles of 81 to 141°]", "Te1": "2 S at 2.33 Å (99° apart)", "Te2": "3 S (1 at 2.34 and 2 at 2.40 Å) [TeS₃ trigonal pyramid]", "S1": "1 Te at 2.34 Å and 2 Ag at 2.55 Å", "S2": "1 Te at 2.33 Å and 2 Ag at 2.49 and 2.92 Å", "S3": "1 Te at 2.40 Å and 1 Ag at 2.46 Å (Te–S–Ag 108°)"}, "shortest_distances_of_other_pairs_Å": {"Ag–Ag": 3.91}, "lowest_mixture_of_other_formulas": [{"formula": "AgS2", "space_group": "Pa-3", "share_of_atoms": 0.667, "formation_energy_eV_per_atom": -0.093, "structure_is_by_analogy": true}, {"formula": "Te", "share_of_atoms": 0.222}, {"formula": "S", "share_of_atoms": 0.111}], "energy_above_that_mixture_meV_per_atom": 60}, "structure": {"cell": {"a": 16.761, "b": 6.678, "c": 7.923}, "sites": [["Ag", "8c", 0.1334, 0.0619, 0], ["Te", "4a", 0, 0, 0.4914], ["Te", "4b", 0.25, 0.5546, 0.959], ["S", "4b", 0.25, 0.2397, 0.62], ["S", "8c", 0.0565, 0.2237, 0.3007], ["S", "8c", 0.1406, 0.7147, 0.1009]], "relaxed_in": "r²SCAN+rVV10", "before_relaxation": {"source": "a calculated one from the Alexandria database", "space_group": "Ima2", "cell": {"a": 17.143, "b": 6.695, "c": 8.322}, "sites": [["Ag", "8c", 0.1335, 0.0698, 0], ["Te", "4a", 0, 0, 0.4815], ["Te", "4b", 0.25, 0.5571, 0.9573], ["S", "4b", 0.25, 0.2398, 0.6122], ["S", "8c", 0.0564, 0.2279, 0.3026], ["S", "8c", 0.1406, 0.7167, 0.0889]]}}, "notes_on_the_results": {"notes": ["With a gap as narrow as this crystal's, r²SCAN+rVV10 can put the wrong valley lowest, as it does in Ge.", "Through its 4 S, Ag shares corners with 3 Ag (Ag–S–Ag 100 to 120°) and 4 Te. Through its 2 S, Te1 shares corners with 4 Ag. Through its 3 S, Te2 shares corners with 4 Ag.", "The strongest bonds, judged by their lengths, form a three-dimensional network, which would be layers without the Ag–S bonds of 2.92 Å or more.", "No moments survive from a start with parallel spins.", "The band gap is indirect, from a point near k = (0, 0.33, 0) to Γ. The least direct gap lies at Γ. Here k is in the reciprocal axes of the conventional cell."], "on_the_method": {"known_error": "On compounds with a large volume per atom in our tests, it missed measured formation enthalpies by 0.06 eV per atom and volumes by 1.7% on average. Its competing phases and elements may have used any of our builds. Put on one zero, their energies agreed within 0.13 meV per atom in nine of ten, but about one magnetic run in fifty ended in another state."}}, "run_times": {"relaxation_and_ground_state": ["The learned potential PET-MAD, first guess at the structure, which DFT may not use (18 atoms): 14 s on 4 vCPUs (AMD EPYC).", "r²SCAN+rVV10 single point, 2 runs (18 atoms): 20 s (32 k-points) and 26 s (24 k-points, spin-polarised) on 4 vCPUs (AMD EPYC).", "r²SCAN+rVV10 single point, 2 runs (18 atoms): 9 s (128 k-points) and 13 s (96 k-points) on 16 vCPUs (AMD EPYC).", "r²SCAN+rVV10 relaxation (18 atoms, 48 k-points, 10 steps): 35 s on 16 vCPUs (AMD EPYC).", "r²SCAN+rVV10 single point with band energies, 2 runs (18 atoms, 48 k-points): 17 s (bands at 21 k-points) and 19 s (bands at 55 k-points) on 16 vCPUs (AMD EPYC).", "r²SCAN+rVV10+SOC single point with band energies (18 atoms, 32 k-points, bands at 10 k-points): 28 s on 16 vCPUs (AMD EPYC).", "Together these used 36 vCPU-minutes."]}}